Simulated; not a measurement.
{"material": "amorphous Al₂Si₂O₇ on 4H-SiC", "family": "amorphous insulators on GaN and silicon carbide", "design": {"channel": "4H-SiC", "host": "Al", "guest": "Si", "share": 0.5, "nitrogen": 0}, "what": "one cell of amorphous Al₂Si₂O₇", "formula": "Al22O77Si22", "method": "Quenched from the melt with the learned potential PET-MAD, which also gave the vibrations, and relaxed with its cell in r²SCAN (our DFT code). The gap with vibrations is from one snapshot, so its difference from the gap at rest is noisy. A gap is at Γ. It passes over one filled level for every 20 anions, and up to as many empty ones that are spread over fewer than ten atoms. The optical permittivity is from r²SCAN in VASP.", "check_against_measurements": {"summary": "Barriers for holes were compared with 18 photoemission values from three groups, mostly of simple oxides on GaN. A change of insulator within one group's values was 0.63 eV off, against 1.03 eV for predicting no change, but among the metal oxides alone it was hardly better than predicting no change. Barriers for electrons failed the same check (1.6 eV off, no better than no change), and oxynitrides, the interface's own dipole and the other properties are unchecked.", "properties": {"barrier for holes": {"bar": "missed, with an error in a change of 0.63 eV, where 0.5 was allowed and predicting no change gives 1.03", "least_change_taken_as_resolved": "0.65 eV"}}, "failed": {"barrier for electrons": "an error in a change of 1.63 eV, against a bar of 0.50 and 1.60 for predicting no change"}}, "known_limit": "Against 12 measured cases on GaN and SiC, ten of this method's conduction edges were within about 0.8 eV, as often high as low. MgO's was about 3 eV too low, and that of an oxide of Al and Ti 1.5 eV too high. So a change in the barrier for electrons between insulators was no better than predicting none.", "caveats": ["By our own rule, a cell is partly crystallised if its cations' strongest Bragg peak is over half a perfect crystal's. Glassy ones have 0.15 to 0.4 of it, and some lie between.", "The hybrid's gaps of these glasses can miss those of real films by about 2 eV either way. Silica's is 9.9 eV against a measured 8.9 (Afanas'ev and Stesmans, 2000), and MgO's barriers on GaN are 2.3 eV for holes and 0.1 for electrons, against a measured 1.2 and 2.8 (Supardan and colleagues, 2019)."], "quench_ps": 13.8, "partly_crystallised": false, "density_g_cm3": 2.467, "optical_permittivity_zz": 2.344, "gap_ev": {"r2scan": 4.843, "hse06": 5.933, "dielectric_dependent_pbe0": 8.478, "dielectric_dependent_pbe0_with_vibrations": 8.279}, "cations": {"Al": {"anions_around": 4.273, "median_bond_angstrom": 1.786}, "Si": {"anions_around": 4.0, "median_bond_angstrom": 1.616}}, "largest_force_left_ev_angstrom": 0.04, "structure_from_learned_potential": {"lattice_angstrom": [[11.82, 0.0, 0.0], [0.0, 11.82, 0.0], [0.0, 0.0, 11.82]], "sites_fractional": [["O", 0.5412, 0.8563, 0.3006], ["O", 0.8917, 0.0952, 0.8851], ["O", 0.8248, 0.5154, 0.6546], ["Si", 0.5342, 0.7153, 0.6519], ["Si", 0.4477, 0.1425, 0.1877], ["Si", 0.9334, 0.0317, 0.531], ["Al", 0.5537, 0.871, 0.8037], ["O", 0.558, 0.4483, 0.403], ["O", 0.8703, 0.7032, 0.1879], ["O", 0.6935, 0.1548, 0.8081], ["Si", 0.2239, 0.2808, 0.1898], ["Al", 0.6981, 0.1703, 0.1159], ["O", 0.101, 0.691, 0.343], ["Si", 0.485, 0.5977, 0.065], ["O", 0.8732, 0.9201, 0.0195], ["O", 0.5126, 0.1347, 0.9264], ["Al", 0.0038, 0.2817, 0.7302], ["O", 0.2749, 0.4802, 0.7181], ["Al", 0.9195, 0.7762, 0.0697], ["O", 0.0241, 0.6846, 0.5484], ["O", 0.9513, 0.3828, 0.0303], ["Al", 0.8045, 0.3727, 0.651], ["Al", 0.4568, 0.5513, 0.4919], ["O", 0.8443, 0.0638, 0.4286], ["Al", 0.0064, 0.3557, 0.4704], ["O", 0.7775, 0.5167, 0.0142], ["Al", 0.1642, 0.7459, 0.227], ["O", 0.1705, 0.3079, 0.0705], ["O", 0.6813, 0.3338, 0.5796], ["O", 0.6321, 0.0606, 0.6459], ["O", 0.3077, 0.8103, 0.2605], ["O", 0.2224, 0.9715, 0.1073], ["Al", 0.5528, 0.1051, 0.7836], ["O", 0.5155, 0.4994, 0.1647], ["O", 0.0689, 0.9392, 0.9189], ["O", 0.5078, 0.7312, 0.7845], ["O", 0.958, 0.8962, 0.5438], ["Al", 0.1528, 0.103, 0.3931], ["O", 0.4705, 0.9871, 0.7732], ["O", 0.2693, 0.1304, 0.4815], ["O", 0.9693, 0.7141, 0.9438], ["O", 0.5075, 0.2347, 0.4553], ["Al", 0.2071, 0.4256, 0.4102], ["Si", 0.5744, 0.9658, 0.5635], ["Si", 0.3533, 0.4192, 0.6268], ["Si", 0.5673, 0.5327, 0.2876], ["O", 0.9666, 0.0047, 0.2559], ["Si", 0.6093, 0.3239, 0.4645], ["O", 0.6942, 0.579, 0.2746], ["O", 0.8586, 0.3058, 0.7819], ["O", 0.3682, 0.5814, 0.9934], ["O", 0.5715, 0.1958, 0.1843], ["Si", 0.0585, 0.7212, 0.8434], ["O", 0.3328, 0.2857, 0.6308], ["Si", 0.538, 0.0249, 0.0014], ["Al", 0.727, 0.8981, 0.969], ["Si", 0.7662, 0.6304, 0.6896], ["O", 0.8899, 0.6052, 0.3845], ["O", 0.3171, 0.4774, 0.4928], ["O", 0.7451, 0.6293, 0.8244], ["O", 0.068, 0.8156, 0.1279], ["O", 0.6763, 0.0419, 0.0416], ["O", 0.9321, 0.3083, 0.3558], ["Si", 0.9674, 0.0167, 0.9691], ["Al", 0.2085, 0.2167, 0.5912], ["O", 0.1113, 0.1937, 0.6941], ["O", 0.0209, 0.0943, 0.0653], ["O", 0.0352, 0.8103, 0.74], ["O", 0.1491, 0.1784, 0.2541], ["O", 0.1467, 0.307, 0.4817], ["O", 0.7137, 0.9214, 0.8174], ["Si", 0.7151, 0.6262, 0.9555], ["O", 0.2111, 0.6389, 0.1378], ["O", 0.8071, 0.1668, 0.2271], ["O", 0.8754, 0.0703, 0.6482], ["Si", 0.2376, 0.6181, 0.009], ["Al", 0.1537, 0.8724, 0.0164], ["O", 0.7582, 0.275, 0.015], ["O", 0.7429, 0.7698, 0.3627], ["Al", 0.4465, 0.7511, 0.2672], ["O", 0.4813, 0.46, 0.6126], ["O", 0.5791, 0.8486, 0.6353], ["O", 0.1686, 0.5122, 0.9527], ["O", 0.1755, 0.9819, 0.3117], ["O", 0.7395, 0.9628, 0.2577], ["Al", 0.0933, 0.0426, 0.1848], ["Al", 0.8032, 0.2143, 0.8823], ["O", 0.3983, 0.072, 0.3], ["Si", 0.0195, 0.6254, 0.4263], ["Al", 0.1578, 0.4913, 0.7985], ["Al", 0.4139, 0.1206, 0.4486], ["Al", 0.087, 0.3833, 0.9821], ["O", 0.454, 0.0025, 0.5204], ["O", 0.0459, 0.0975, 0.4915], ["O", 0.705, 0.2944, 0.3707], ["Si", 0.6664, 0.8809, 0.3437], ["Al", 0.3024, 0.9584, 0.2379], ["O", 0.1889, 0.7379, 0.9338], ["O", 0.4423, 0.6819, 0.5597], ["Si", 0.8232, 0.3989, 0.061], ["O", 0.9426, 0.3353, 0.5985], ["O", 0.2341, 0.3867, 0.2743], ["O", 0.5626, 0.8952, 0.9597], ["O", 0.0771, 0.3693, 0.8309], ["O", 0.8403, 0.7417, 0.6578], ["Al", 0.76, 0.0387, 0.7313], ["Si", 0.8017, 0.6653, 0.2971], ["O", 0.4754, 0.6225, 0.3467], ["O", 0.749, 0.7506, 0.007], ["O", 0.4781, 0.7138, 0.1313], ["Si", 0.8148, 0.2949, 0.295], ["O", 0.7951, 0.384, 0.1938], ["O", 0.6613, 0.9478, 0.4611], ["Si", 0.9657, 0.784, 0.6227], ["Si", 0.8459, 0.0412, 0.295], ["O", 0.07, 0.4936, 0.4364], ["O", 0.4496, 0.0273, 0.1075], ["O", 0.6456, 0.6393, 0.625], ["O", 0.584, 0.5955, 0.9731], ["O", 0.3515, 0.2334, 0.1627], ["O", 0.078, 0.6077, 0.7746]]}, "structure_after_r2scan": {"lattice_angstrom": [[11.642, -0.143, -0.257], [-0.143, 11.883, 0.276], [-0.257, 0.276, 11.901]], "sites_fractional": [["O", 0.5437, 0.8623, 0.3044], ["O", 0.8773, 0.0893, 0.8814], ["O", 0.8097, 0.5125, 0.6667], ["Si", 0.5227, 0.7158, 0.6542], ["Si", 0.4497, 0.1425, 0.1811], ["Si", 0.9367, 0.0306, 0.5384], ["Al", 0.5434, 0.8724, 0.7992], ["O", 0.5567, 0.4476, 0.4122], ["O", 0.8698, 0.6952, 0.1851], ["O", 0.6886, 0.1605, 0.7962], ["Si", 0.2287, 0.2808, 0.1947], ["Al", 0.7012, 0.1674, 0.112], ["O", 0.1053, 0.6994, 0.3475], ["Si", 0.487, 0.6019, 0.0752], ["O", 0.8674, 0.9142, 0.0208], ["O", 0.5073, 0.1304, 0.9097], ["Al", 0.0131, 0.286, 0.731], ["O", 0.2735, 0.4752, 0.7153], ["Al", 0.9136, 0.7683, 0.0635], ["O", 0.0278, 0.6868, 0.5507], ["O", 0.9538, 0.3836, 0.024], ["Al", 0.808, 0.372, 0.6509], ["Al", 0.4628, 0.5525, 0.5033], ["O", 0.8481, 0.0767, 0.4347], ["Al", 0.009, 0.363, 0.4728], ["O", 0.7793, 0.514, 0.999], ["Al", 0.1631, 0.742, 0.225], ["O", 0.1708, 0.3074, 0.0745], ["O", 0.689, 0.3254, 0.5724], ["O", 0.6365, 0.0568, 0.6392], ["O", 0.3111, 0.8066, 0.251], ["O", 0.2175, 0.9771, 0.109], ["Al", 0.5476, 0.1046, 0.7699], ["O", 0.5044, 0.5002, 0.1768], ["O", 0.0606, 0.946, 0.9182], ["O", 0.4982, 0.7302, 0.7852], ["O", 0.9521, 0.8943, 0.5406], ["Al", 0.1528, 0.0901, 0.3943], ["O", 0.4619, 0.9872, 0.7583], ["O", 0.2736, 0.1307, 0.4795], ["O", 0.9641, 0.7117, 0.9402], ["O", 0.5082, 0.2307, 0.4497], ["Al", 0.2119, 0.4241, 0.4093], ["Si", 0.5832, 0.9603, 0.5584], ["Si", 0.355, 0.4149, 0.6322], ["Si", 0.5644, 0.5333, 0.2969], ["O", 0.9737, 0.0199, 0.2712], ["Si", 0.6121, 0.3204, 0.4583], ["O", 0.6953, 0.5726, 0.2798], ["O", 0.8669, 0.3014, 0.7798], ["O", 0.3656, 0.601, 0.0036], ["O", 0.5767, 0.1949, 0.1761], ["Si", 0.0563, 0.721, 0.8448], ["O", 0.3352, 0.2812, 0.6358], ["Si", 0.5335, 0.0266, 0.9952], ["Al", 0.7178, 0.8947, 0.9694], ["Si", 0.7558, 0.629, 0.689], ["O", 0.8942, 0.6041, 0.3883], ["O", 0.3233, 0.4735, 0.4953], ["O", 0.7281, 0.6372, 0.8196], ["O", 0.065, 0.8135, 0.1245], ["O", 0.6744, 0.0419, 0.0396], ["O", 0.9294, 0.3175, 0.3596], ["Si", 0.9585, 0.0141, 0.9693], ["Al", 0.2085, 0.2098, 0.5888], ["O", 0.1137, 0.1964, 0.6947], ["O", 0.0105, 0.0909, 0.0659], ["O", 0.0339, 0.8112, 0.7391], ["O", 0.1543, 0.1744, 0.2563], ["O", 0.1469, 0.3077, 0.4823], ["O", 0.7053, 0.9243, 0.82], ["Si", 0.7087, 0.6241, 0.9506], ["O", 0.2008, 0.6329, 0.1423], ["O", 0.8092, 0.174, 0.2292], ["O", 0.881, 0.0621, 0.6534], ["Si", 0.2321, 0.6234, 0.0156], ["Al", 0.1492, 0.8787, 0.017], ["O", 0.7592, 0.2728, 0.0082], ["O", 0.7482, 0.767, 0.3536], ["Al", 0.4531, 0.7528, 0.2687], ["O", 0.4851, 0.4606, 0.6273], ["O", 0.5735, 0.8473, 0.6393], ["O", 0.1723, 0.5149, 0.9553], ["O", 0.1809, 0.9749, 0.3148], ["O", 0.7437, 0.9707, 0.2658], ["Al", 0.0937, 0.0446, 0.1854], ["Al", 0.7991, 0.2148, 0.8781], ["O", 0.4015, 0.0683, 0.2927], ["Si", 0.0268, 0.6287, 0.4309], ["Al", 0.1647, 0.4966, 0.8003], ["Al", 0.4153, 0.1155, 0.4401], ["Al", 0.0904, 0.3846, 0.9811], ["O", 0.4637, 0.9934, 0.5014], ["O", 0.0577, 0.0888, 0.5021], ["O", 0.6991, 0.303, 0.3582], ["Si", 0.6741, 0.8796, 0.3476], ["Al", 0.3029, 0.9556, 0.2388], ["O", 0.1839, 0.7444, 0.9391], ["O", 0.4276, 0.6801, 0.5621], ["Si", 0.825, 0.3975, 0.0516], ["O", 0.9485, 0.35, 0.6009], ["O", 0.2393, 0.384, 0.2775], ["O", 0.5524, 0.8969, 0.9574], ["O", 0.0852, 0.3711, 0.8326], ["O", 0.8389, 0.734, 0.6523], ["Al", 0.7635, 0.0421, 0.7368], ["Si", 0.8039, 0.662, 0.2961], ["O", 0.4819, 0.6255, 0.3551], ["O", 0.7455, 0.7459, 0.0028], ["O", 0.4986, 0.7151, 0.141], ["Si", 0.8127, 0.3018, 0.2908], ["O", 0.7979, 0.3871, 0.1829], ["O", 0.6778, 0.9297, 0.4705], ["Si", 0.9651, 0.781, 0.6204], ["Si", 0.8503, 0.0524, 0.3037], ["O", 0.0794, 0.4988, 0.4385], ["O", 0.4466, 0.0334, 0.0991], ["O", 0.6329, 0.6424, 0.6202], ["O", 0.5797, 0.5897, 0.982], ["O", 0.3571, 0.2392, 0.1663], ["O", 0.0812, 0.6114, 0.7794]]}, "run_times": ["r²SCAN and HSE06 on the channel's crystal in our DFT code (8 atoms): 8 s on 16 vCPUs (Intel Xeon).", "melt, quench and vibrations of the glass with PET-MAD, 6 runs (121 atoms): 1,973 to 2,787 s each on 4 vCPUs (AMD EPYC).", "r²SCAN relaxation of the glass in our DFT code, 6 runs (121 atoms): 88 to 274 s each on 16 vCPUs (AMD EPYC).", "levels of the glass in our DFT code, once with HSE06 and twice with dielectric-dependent PBE0, 6 runs (121 atoms): 221 to 248 s each on 16 vCPUs (AMD EPYC).", "melt and quench of the insulator on the channel with PET-MAD, 10 runs (290 atoms): 1,175 to 1,760 s each on 16 vCPUs (AMD EPYC).", "r²SCAN relaxation of the stack in our DFT code, 10 runs (386 atoms): 161 to 604 s each on 16 vCPUs (AMD EPYC, Intel Xeon)."]}